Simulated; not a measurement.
{"formula": "Ca3PdPt2", "space_group": "Cmmm", "property": "plasma frequency and Fermi velocity", "method": {"name": "r²SCAN", "program": "The DFT code and BoltzTraP2 26.3.1", "known_error": "In our tests on 28 metals, its plasma frequencies missed the measured ones by 13% in the median and were mostly too high, most of all in the magnets Fe and FeSn, at 1.7 and 2.6 times the measured."}, "notes": ["BoltzTraP2 interpolated the bands from 688 irreducible k-points. The sums over the Fermi surface are at 300 K, without spin–orbit coupling. The plasma frequency is Drude's, unscreened. All electrons are taken to have one mean free path λ, which isn't calculated. Correlations that make electrons heavier are left out."], "values": {"plasma_frequency_eV": 3.77, "rms_fermi_velocity_1e5_m_per_s": 6.62, "resistivity_times_mean_free_path_1e-16_ohm_m2": 25.2, "lowest_plasma_frequency_eV": 3.42, "highest_plasma_frequency_eV": 4.04, "resistivity_times_mean_free_path_along_best_axis_1e-16_ohm_m2": 23.1, "resistivity_times_mean_free_path_along_worst_axis_1e-16_ohm_m2": 27.3}, "structure": {"cell": {"a": 4.912, "b": 14.771, "c": 3.476}, "sites": [["Ca", "2a", 0, 0, 0], ["Ca", "4i", 0, 0.3299, 0], ["Pd", "2c", 0.5, 0, 0.5], ["Pt", "4j", 0, 0.1635, 0.5]], "relaxed_in": "r²SCAN", "starting_structure": "a calculated one from the Alexandria database"}, "ground_state": {"method": "r²SCAN", "program": "dft", "energy_above_hull_meV_per_atom": 34, "magnetic_order": "none"}, "notes_on_the_results": {"notes": ["The plasma frequency is 4.04 eV along a, 3.82 along b and 3.42 along c, with a root mean square of 3.77. On their own k-mesh, these sums have 0.26 states per eV and atom at the Fermi level.", "The resistivity times λ is 23.1 × 10⁻¹⁶ Ω m² along a, 25.6 along b and 27.3 along c, with a harmonic mean of 25.2."]}, "run_times": {"this_property": ["r²SCAN single point with band energies (6 atoms, 336 k-points, bands at 112 k-points): 19 s on 4 vCPUs (AMD EPYC).", "r²SCAN single point with band energies, 4 runs (6 atoms, 336 k-points): from 7 s (bands at 320 k-points) to 12 s (bands at 688 k-points) on 16 vCPUs (AMD EPYC), summing to 38 s.", "BoltzTraP2, band interpolation and Boltzmann transport, 3 runs (6 atoms, 5 bands): from 9 s (112 irreducible k-points) to 11 s (688 irreducible k-points) on 4 vCPUs (Intel Xeon), summing to 30 s.", "Together these used 13 vCPU-minutes."]}}